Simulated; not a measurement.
{"formula": "KAg5S3", "space_group": "P-62c", "property": "effective masses", "method": {"name": "r²SCAN without spin–orbit coupling or phonons, as the bare bands' conductivity masses, averaged over each edge's carriers at 300 K", "program": "The DFT code and BoltzTraP2 26.3.1", "known_error": "In our tests against HSE06 with spin–orbit coupling, r²SCAN's mean masses were 8% off for the electrons of 12 semiconductors and 13% off for the holes of nine, which were mostly too light."}, "notes": ["A carrier's mass is the harmonic mean over directions.", "The distance to the next band is the least at one k-point, among the states within 0.1 eV of the edge.", "Spin–orbit coupling splits a degenerate valence top, and can make the holes' density-of-states mass lighter.", "The remaining notes are on the crystal's structure and ground state.", "r²SCAN puts Cu's and Ag's filled d levels too high, so such a compound's gap is typically 0.6 to 1.1 eV too narrow, and can close."], "structure": {"cell": {"a": 13.358, "c": 7.929}, "sites": [["K", "2a", 0, 0, 0], ["K", "4f", "1/3", "2/3", 0.0006], ["Ag", "6g", 0.475, 0, 0], ["Ag", "6h", 0.3085, 0.0036, 0.25], ["Ag", "6h", 0.3574, 0.3579, 0.25], ["Ag", "12i", 0.1541, 0.8208, 0.0004], ["S", "6h", 0.0895, 0.8728, 0.25], ["S", "6h", 0.1167, 0.5397, 0.25], ["S", "6h", 0.449, 0.2239, 0.25]], "relaxed_in": "r²SCAN", "starting_structure": "a measured one from the Crystallography Open Database"}, "values": {"electron_mass_mₑ": 0.19, "electron_masses_by_direction_mₑ": {"in the ab plane": 0.2, "along c": 0.16}, "electron_density_of_states_mass_mₑ": 0.18, "effective_density_of_conduction_states_at_300_K_per_cm3": 1.9e+18, "conduction_bottom_at": "Γ", "distance_to_the_next_conduction_band_eV": 0.69, "hole_mass_mₑ": 1.0, "hole_masses_by_direction_mₑ": {"in the ab plane": 0.79, "along c": 2.5}, "hole_density_of_states_mass_mₑ": 1.8, "effective_density_of_valence_states_at_300_K_per_cm3": 6e+19, "valence_top_at": "Γ", "distance_to_the_next_valence_band_eV": 0.0}, "ground_state": {"method": "r²SCAN", "program": "dft", "energy_above_hull_meV_per_atom": 0, "magnetic_order": "none"}, "notes_on_the_results": {"notes": ["Two bands meet at the valence top, to within 5 meV."]}, "run_times": {"this_property": ["r²SCAN single point with band energies, 8 runs (54 atoms, 36 k-points): from 32 s (bands at 12 k-points) to 15 min (bands at 160 k-points) on 16 vCPUs, summing to 68 min.", "BoltzTraP2, band interpolation and Boltzmann transport (54 atoms, 6 bands, 134 irreducible k-points): 5 s on 4 vCPUs (AMD EPYC).", "Together these used 18 vCPU-hours."]}}